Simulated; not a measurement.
{"formula": "Rh4Zn2GaSn", "space_group": "P4/mmm", "property": "Mössbauer parameters", "of": {"nucleus": "119Sn"}, "method": {"name": "r²SCAN", "program": "dft", "known_error": "In our tests its isomer shifts missed 27 measured ones by 0.12 mm/s on average, and its splittings were typically a quarter off, and too large for tin(II)."}, "notes": ["The parameters are for atoms at rest. Velocities are for the γ ray of 23.87 keV. The splitting has the sign of eQVzz, for the excited level's tabulated quadrupole moment Q of −132 mb (Stone, IAEA, INDC(NDS)-0833, 2021).", "The isomer shift is against CaSnO₃ or SnO₂, from the density at the nucleus by a straight line that is fitted to the measured shifts of 27 sites. How well it ranks similar crystals hasn't been tested.", "Spin–orbit coupling is left out, which can move the gradients at and beside Sn. In our tests it moved some heavy elements' by next to nothing, and Bi's in Bi₂Se₃ by over half."], "structure": {"cell": {"a": 4.306, "c": 6.093}, "sites": [["Rh", "4i", 0, 0.5, 0.258], ["Zn", "1a", 0, 0, 0], ["Zn", "1d", 0.5, 0.5, 0.5], ["Ga", "1b", 0, 0, 0.5], ["Sn", "1c", 0.5, 0.5, 0]], "relaxed_in": "r²SCAN", "starting_structure": "a calculated one from the Open Quantum Materials Database"}, "values": {"sites": {"Sn": {"isomer_shift_mm_per_s": 1.22, "quadrupole_splitting_mm_per_s": -0.05, "Vzz_1e21_V_per_m2": 0.58, "asymmetry": 0, "Vzz_axis": "along c"}}}, "ground_state": {"method": "r²SCAN", "program": "dft", "energy_above_hull_meV_per_atom": 0, "magnetic_order": "none"}, "notes_on_the_results": {"notes": ["By Löwdin's projections, Sn's valence shell holds 1.32 s and 2.90 p electrons, of which the p orbital along the axis of Vzz holds 0.95 electrons, and the two across it 0.98 each on average. These counts move charge from anions to cations, so they compare only between sites with like neighbours, and to about 0.03 electron. In our tests an imbalance of under 0.2 electron followed the gradient poorly. In a few test crystals an s electron was worth about +3.6 mm/s of shift, and a p electron −0.4."]}, "run_times": {"this_property": ["r²SCAN single point with electric field gradients (8 atoms, 3,528 k-points): 14 s on 16 vCPUs (AMD EPYC).", "r²SCAN single point with electric field gradients (8 atoms, 1,694 k-points): 28 s on 4 vCPUs (AMD EPYC).", "r²SCAN single point (8 atoms, 768 k-points): 29 s on 4 vCPUs (AMD EPYC).", "Together these used 7.5 vCPU-minutes."]}}